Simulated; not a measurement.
{"formula": "SrS3", "space_group": "P-42_1m", "property": "second-order optical susceptibility", "method": {"name": "r²SCAN perturbation theory to third order, for the electrons at low frequency with the ions held", "program": "The DFT code, with our own scripts for the figures over directions", "known_error": "In our tests on 17 crystals with gaps over 1.5 eV in r²SCAN, a main entry was typically 15% from the one measured with infrared light and at worst 3 times it, in NaNO₂, and small entries were far rougher."}, "notes": ["The response has local fields but no excitons, and keeps r²SCAN's own gap, which is about 1.9 eV on its k-mesh, though a mesh can miss the band edges.", "d is half of χ⁽²⁾, in Voigt's notation with x, y and z along a, b and c. Symmetry, and Kleinman's at low frequency, gives the entries that aren't listed, and all change sign in the inverted crystal.", "A powder's d is Kurtz and Perry's root mean square over orientations, which ignores phase matching. The largest d is a size, without its sign.", "The remaining notes are on the crystal's structure and ground state.", "The gap in r²SCAN is typically 20 to 30% too narrow, by our tests."], "caution": "The crystal's structure or ground state is in some doubt; see the notes after the results.", "values": {"powder_d_pm_per_V": 2.1, "largest_d_with_pump_and_harmonic_polarised_alike_pm_per_V": 2.86, "light_polarised_for_that_d": "at θ = 55° from z and φ = 45° from x", "d_pm_per_V": {"d14": -2.48}, "refractive_indices_for_light_polarised": {"across c": 2.433, "along c": 2.288}, "miller_ratio_pm_per_V": 0.02}, "structure": {"cell": {"a": 6.752, "c": 3.961}, "sites": [["Sr", "2a", 0, 0, 0], ["S", "2c", 0, 0.5, 0.1936], ["S", "4e", 0.1846, 0.6846, 0.4734]], "relaxed_in": "r²SCAN", "starting_structure": "a calculated one from the Materials Cloud three-dimensional crystals database, as copied in the data set Massive Atomic Diversity"}, "ground_state": {"method": "r²SCAN", "program": "dft", "energy_above_hull_meV_per_atom": 40, "magnetic_order": "none"}, "notes_on_the_results": {"notes": ["Miller's ratio is the powder's d over the cube of the mean linear susceptibility. The run bounds its own numerical error at 0.01 pm/V in an entry of d.", "The remaining notes are on the crystal's structure and ground state.", "Another structure of this formula, one from the Materials Project in space group Aea2, lies 7 meV per atom below the crystal."]}, "run_times": {"this_property": ["r²SCAN DFPT Raman tensors and χ⁽²⁾ with their ground state (8 atoms, 96 k-points, 200-point k-mesh for the density and further k-points of its own for the field's response): 60 s on 16 vCPUs (AMD EPYC)."]}}